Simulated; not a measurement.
{"formula": "LaNbO4", "space_group": "C2/c", "property": "vacancy", "of": {"defect": "O vacancy", "site": ["O", "8f", 0.2385, 0.4665, 0.1791], "charge": 0}, "method": {"name": "r²SCAN supercell, relaxed in a fixed cell", "program": "dft", "known_error": "In 25 pure metals the vacancy's energy was 0.3 eV from the measured one on average and up to 1.1 eV off, and O's in twelve oxides 0.8 eV and up to 1.9; no alloy or metallic compound was checked, and of magnetic compounds only two oxides, whose O vacancies were 0.3 and 0.9 eV too high."}, "notes": ["It is in a supercell of 60 atoms that repeats every 10.3 Å.", "In the compound the chemical potential of O is at most its element's, and wherever it is lower, the vacancy costs less by as much.", "Only the neutral defect was calculated, though in a crystal with a gap a charged one may cost less.", "An element's sites are numbered in the order in which the structure lists them.", "The remaining notes are on the crystal's structure and ground state.", "In a wide-gap oxide of Ti, V, Nb, Ta, Mo or W, the gap in r²SCAN is typically 0 to 15% below the measured edge of absorption, by our tests."], "values": {"formation_energy_with_its_atom_put_in_its_element_eV": 6.1, "the_same_with_no_atom_moved_eV": 6.23, "element_as": "O₂ molecules", "change_of_net_moment_muB": 0.0}, "structure": {"cell": {"a": 7.4, "b": 11.562, "c": 5.24, "beta": 131.51}, "sites": [["La", "4e", 0, 0.1287, 0.25], ["Nb", "4e", 0, 0.6069, 0.25], ["O", "8f", 0.1496, 0.2949, 0.6601], ["O", "8f", 0.2385, 0.4665, 0.1791]], "relaxed_in": "r²SCAN", "starting_structure": "a measured one from the Crystallography Open Database"}, "ground_state": {"method": "r²SCAN", "program": "dft", "energy_above_hull_meV_per_atom": 0, "magnetic_order": "none"}, "notes_on_the_results": {"notes": ["Of the sites that DFT relaxed, the cheapest is O2.", "Relaxing moves the nearest atom, Nb, by 0.01 Å outwards.", "The crystal's gap in r²SCAN is 4.32 eV, and the vacancy leaves 2.0 electrons in it, about 3.0 eV above the valence band.", "A learned potential (PET-OMat) gave DFT its first guesses, and found no other low minimum by pushing the atoms around this vacancy. Also relaxed: O1, 0.27 eV higher (its largest move is O's 0.25 Å and its highest filled level lies about 3.0 eV above the valence band)."]}, "run_times": {"this_property": ["The learned potential PET-OMat, relaxations of a supercell with a vacancy (59 atoms, 2 defect positions): 62 s on 16 vCPUs (AMD EPYC).", "r²SCAN relaxation in a fixed cell, 4 runs (2×2×2 k-mesh): from 58 s (60 atoms, 5 steps) to 2.7 min (59 atoms, 9 steps) on 16 vCPUs (AMD EPYC), summing to 7.4 min.", "r²SCAN single point, 9 runs (59 atoms): from 22 s (2×2×2 k-mesh) to 4.3 min (2×2×2 k-mesh, spin-polarised) on 16 vCPUs, summing to 14 min.", "r²SCAN single point, 2 runs (12 atoms): 3 s (40 k-points) and 13 s (120 k-points) on 4 vCPUs (AMD EPYC).", "Together these used 6.1 vCPU-hours.", "Its runs, timed or not, include those on the perfect crystal, but not any shared ones behind its element's energy."]}}